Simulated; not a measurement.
{"formula": "Hg2SnSiAs4", "space_group": "I-4", "property": "lattice thermal conductivity", "of": {"temperature_K": 600}, "method": {"name": "the phonons' Boltzmann equation with three-phonon, four-phonon and isotope scattering but none by electrons, and wave-like tunnelling between branches, on forces from r²SCAN+rVV10", "program": "The DFT code, phono3py 4.13 and FourPhonon 1.3, with our own scripts for the force constants", "known_error": "In our test of r²SCAN near 300 K on 7 crystals with such strongly damped phonons, it was typically a factor of 1.4 from the measured value, and mostly too low. None of those was a metal or a magnet, or held hydrogen."}, "notes": ["Sn and Si are ordered here on sites with like surroundings, over which a real sample may mix them at random. The conductivity is the ordered model's. Scattering by disorder is left out, so the disordered alloy's may be several times lower, above all where it mixes unlike masses.", "The conductivity is a mean over directions, for the perfect lattice as it is at 0 K, whether or not that survives to this temperature.", "The force constants were fitted to the forces in 178 randomly displaced supercells, without the long-range forces of Born charges, which need a gap.", "The strongest bonds set the cubic forces' share, which says little of a loosely held atom.", "The carriers' medians are weighted by the heat that each mode carries, and that of the free path needn't be the product of the other two. These medians follow whichever modes still carry the heat, so more scattering can raise them.", "Branches are counted from the lowest at each wavevector.", "The phonons' mesh has 1,210 wavevectors, and a listed mode's share of the heat is that of all its equivalent wavevectors together. The modes nearest Γ also stand for the longer waves that the mesh misses, so their shares, and those of the lowest frequencies, depend on the mesh. The four-phonon rates are sampled at random, so the lifetime and share of a mode that is scattered mostly that way can be far off.", "Tunnelling between branches is in the conductivity, and is left out of the shares of the heat and of the medians.", "The grains' walls are taken to scatter every phonon. The values by axis within one grain have the bulk crystal's tunnelling.", "An element's sites are numbered in the order in which the structure lists them.", "The heat capacity and the diffusivity too are the vibrations' alone.", "The supercells' electrons are smeared by 0.2 eV, which weakens any anomaly that comes from the Fermi surface.", "Wavevectors q are in the reciprocal axes of the conventional cell.", "The values leave out spin–orbit coupling."], "caution": "Some of these results are doubtful; see the notes after them.", "structure": {"cell": {"a": 5.995, "c": 11.52}, "sites": [["Hg", "2a", 0, 0, 0], ["Hg", "2c", 0, 0.5, 0.25], ["Sn", "2b", 0, 0, 0.5], ["Si", "2d", 0, 0.5, 0.75], ["As", "8g", 0.2289, 0.2697, 0.6332]], "relaxed_in": "r²SCAN+rVV10", "starting_structure": "a calculated one from the Open Quantum Materials Database"}, "values": {"conductivity_W_per_m_K": 0.42, "conductivity_by_axis_W_per_m_K": {"a": 0.44, "b": 0.44, "c": 0.38}, "isotopically_pure_conductivity_W_per_m_K": 0.42, "conductivity_in_100_nm_grains_W_per_m_K": 0.38, "conductivity_by_axis_within_one_100_nm_grain_W_per_m_K": {"a": 0.39, "b": 0.39, "c": 0.35}, "frequency_below_which_heat_is_carried_in_100_nm_grains_cm-1": {"50%": 40, "90%": 96}, "percent_of_heat_by_the_lowest_three_branches_in_100_nm_grains": 32, "lattice_thermal_diffusivity_mm2_per_s": 0.27, "isochoric_heat_capacity_MJ_per_m3_K": 1.57, "heat_carriers": {"median_free_path_nm": 4.4, "median_speed_km_per_s": 1.5, "median_lifetime_ps": 3.0, "percent_of_heat_capacity_that_carries_half_the_heat": 0.87}, "frequency_below_which_heat_is_carried_cm-1": {"50%": 36, "90%": 93}, "percent_of_heat_by_frequency_cm-1": {"0 to 20": 32, "20 to 40": 24, "40 to 60": 13, "60 to 80": 9, "80 to 100": 14, "100 to 120": 0, "120 to 140": 1, "140 to 160": 1, "over 160": 4}, "percent_of_heat_by_branch": {"1": 20, "2": 15, "3": 4, "4": 10, "5": 14, "6": 5, "7 to 24": 32}, "modes_that_carry_the_most_heat": [{"branch": 2, "at": "q = (1/11, 0, 0)", "equivalent_wavevectors": 4, "frequency_cm-1": 12, "speed_km_per_s": 2.2, "lifetime_ps": 35, "percent_of_heat": 6.4}, {"branch": 1, "at": "q = (1/11, 0, 0)", "equivalent_wavevectors": 4, "frequency_cm-1": 11, "speed_km_per_s": 1.9, "lifetime_ps": 28, "percent_of_heat": 4.1}, {"branch": 1, "at": "q = (1/11, 0, 1/5)", "equivalent_wavevectors": 8, "frequency_cm-1": 11, "speed_km_per_s": 1.4, "lifetime_ps": 28, "percent_of_heat": 3.9}, {"branch": 1, "at": "q = (1/11, 1/11, 0)", "equivalent_wavevectors": 4, "frequency_cm-1": 12, "speed_km_per_s": 1.5, "lifetime_ps": 50, "percent_of_heat": 3.9}, {"branch": 5, "at": "q = (1/11, 1/11, 0)", "equivalent_wavevectors": 4, "frequency_cm-1": 29, "speed_km_per_s": 3.4, "lifetime_ps": 7.5, "percent_of_heat": 2.9}, {"branch": 5, "at": "q = (1/11, 0, 1/5)", "equivalent_wavevectors": 8, "frequency_cm-1": 29, "speed_km_per_s": 2.7, "lifetime_ps": 5.3, "percent_of_heat": 2.8}, {"branch": 1, "at": "q = (0, 0, 1/5)", "equivalent_wavevectors": 2, "frequency_cm-1": 13, "speed_km_per_s": 1.9, "lifetime_ps": 21, "percent_of_heat": 1.9}, {"branch": 2, "at": "q = (0, 0, 1/5)", "equivalent_wavevectors": 2, "frequency_cm-1": 13, "speed_km_per_s": 1.9, "lifetime_ps": 21, "percent_of_heat": 1.9}], "heat_capacity_weighted_anharmonic_linewidth_percent_of_frequency": 7.5, "that_linewidth_without_four_phonon_scattering_percent": 4.5, "cubic_forces_at_classical_thermal_displacements_percent_of_harmonic": 27, "four_phonon_percent_of_heat_carrying_phonons_scattering": 45, "tunnelling_percent_of_conductivity": 29}, "ground_state": {"method": "r²SCAN+rVV10", "program": "dft", "energy_above_hull_meV_per_atom": 31, "magnetic_order": "none"}, "notes_on_the_results": {"notes": ["In r²SCAN+rVV10 the crystal has no gap, or one of under 0.1 eV. Heat that electrons carry, which is most of a good metal's, is left out, and so is their scattering of phonons. In our test, InAs, InSb and black phosphorus, whose calculated gaps are under 0.1 eV, came within 13% of their measured conductivities. Cu, TiC and θ-TaN came within 15% of the lattice's part in published calculations that have that scattering, but W was 4 times as high. Al was about 2 to 3.5 times as high as published even without it. TiN, HfN, TaC and NbC, which were checked for their high values, were 4 to 9 times as high as published lattice parts.", "The conductivity would be 97% higher without four-phonon scattering, and unchanged in the relaxation-time approximation. The rise without four-phonon scattering is more than those collisions' share suggests, partly since it rests on modes with little other scattering, which are sampled coarsely.", "Our own correction for the longest sound waves, which phono3py's mesh samples poorly, gives 9% of the conductivity.", "Tunnelling isn't calculated again for the mean values without four-phonon scattering, with one isotope of each element and in grains, but is held at 0.12 W/(m K).", "By the fitted force constants, the lowest optical mode at Γ is 22 cm⁻¹, moving the atoms mostly perpendicular to c, with 76% of its kinetic energy on Hg (41% on Hg2 and 36% on Hg1) and 19% on As; and the lowest mode of the waves that double the cell, at the zone-boundary point q = (0, 0, 1), is 19 cm⁻¹, moving the atoms mostly perpendicular to c, with 82% of its kinetic energy on Hg (43% on Hg2 and 39% on Hg1) and 17% on As. Under 40 cm⁻¹ the fit can be off by tens of cm⁻¹, and can hide a weak instability.", "At 600 K its phonons are strongly damped. Heat then also shifts their frequencies, which is left out, and can change the value by a third or more.", "A separate calculation of its harmonic spectrum, by frozen waves, found no imaginary mode at its own wavevectors.", "The remaining notes are on the crystal's structure and ground state.", "The ground state's bands, in r²SCAN+rVV10, touch or overlap only slightly, and that functional can close a real gap."]}, "run_times": {"this_property": ["Drawing of randomly displaced supercells: 1 s on 4 vCPUs (Intel Xeon).", "r²SCAN+rVV10 single point, 182 runs: from 11 s (32 atoms, 16 k-points) to 89 s (40 atoms, 60 k-points) on 16 vCPUs (AMD EPYC), summing to 87 min.", "phono3py and FourPhonon, phonon Boltzmann transport with three-phonon scattering and randomly sampled four-phonon processes, after a fit of force constants to given forces (8 atoms, 1,210 three-phonon q-points): 2.5 min on 16 vCPUs (Intel Xeon).", "Together these used 24 vCPU-hours."]}}